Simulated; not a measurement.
{"material": "amorphous Ga₂O₃", "defect": "Gd in place of Ga", "method": "These results are calculated by density functional theory, in the hybrid HSE06 unless a key names another functional. The film is modelled by 6 periodic cells, with no surface, which were chosen from 8 for a low energy and a wide gap. First the learned potential PET-MAD-S 1.6 quenched them from the melt at about 50 K/ps, with springs to keep hot anions from pairing. r²SCAN then aged each by keeping whichever of over 100 local disturbances lowered it, and r²SCAN+rVV10 relaxed it to zero stress. Plain r²SCAN then relaxed its atoms once more. Each site is a random Ga atom of a cell. The film only relaxes about the defect, and isn't melted or annealed with it, so an impurity that was there during growth may be bonded otherwise. Our plane-wave PAW DFT code relaxed each charge at fixed volume and spin, first in r²SCAN (500 eV) from distorted starts and from the neighbouring charges' structures, and then in HSE06 (450 eV) from the best of those, at the k-point (¼, ¼, ¼), with Γ too for the band edges. Spin–orbit coupling and zero-point motion are left out. Charged cells have Kumagai and Oba's correction, and vertical levels that of Gake et al., both in our own code, with the film's dielectric constants from perturbation theory in r²SCAN, at Γ in one to three of its cells.", "known_error": "In our tests, mostly on vacancies, H and main-group guests in oxides and nitrides, a site's thermodynamic level in HSE06 moved by 0.05 eV in VASP at the same structures (root mean square), by 0.2 in a cell four times as large, and by 0.2 with 60% more starts, which moved a mean of six sites by 0.1. Most hardly moved, and a few by 1 eV or more. Those starts moved HSE06's vertical levels by 0.4 eV, and formation energies in both HSE06 and r²SCAN by 0.2, apart from two sites in Si₃N₄. Where we compared them, HSE06's gaps of such cells lay from about 1.5 eV under measured ones (SiO₂ and AlN) to about 1 over (Nb₂O₅), so whether a level near an edge is in a real film's gap isn't settled.", "check_against_measurements": "In HSE06, eleven vertical levels in amorphous oxides were 0.9 eV from measured absorption, photoemission and detrapping energies (root mean square), which misses our bar of 0.6, though an absorption also has the attraction that these leave out. The error in a change was 1.2 eV, against 2.1 for predicting none. HSE06's thermodynamic levels in two silicate glasses failed against redox potentials in melts: under 80% of pairs were in order, and changes were worse than predicting none. A melt compensates each charge and these cells don't, and the errors follow the defect's charge, by about 1 eV for each unit.", "warnings": ["Where a relaxed state has an unpaired hole on the film's anions, its spin was only tried parallel to the 4f shell's."], "definitions": "A level is the Fermi level at which two relaxed charges are equal in energy, whatever barrier lies between them. A vertical level keeps the atoms of its first charge, and has no attraction between electron and hole. Each method's edges are its own highest filled and lowest empty levels of the same cell with nothing added. They can be tail states, and they and the film's own traps can lie on the miscoordinated atoms that a fast quench leaves. U is the level at which a charge gains an electron less that at which it loses one. It is given only at sites where every carrier is on or beside the defect, and the spin on the Gd changes in both steps with no bond between anions made or broken, so its mean needn't be the difference of the mean levels. A carrier counts as spread if under about half of it lies in a sphere of 15 atoms' volume. So small a cell can't hold a shallow, hydrogen-like state. A state with no unpaired electron is spin-restricted. Each method has its own state of each charge, which is the lowest that it found, except that one with a spread carrier has to be 0.7 eV lower to count, and one with a carrier trapped elsewhere 0.5 eV. Charges that weren't tried can be lower, as the film itself can trap further carriers. A bond is any contact within 0.45 Å of the covalent radii's sum that no third atom bridges at over 80°. Formation energies have the Fermi level at the method's own valence edge, and exchange atoms with hcp Gd and α-Ga. They leave out what the glass itself gained, where undoing the defect shows a gain. If the Gd held all the change, its formal valence would be the charge plus 3. An atom's spin or share is that in its Voronoi cell.", "charges_tried": ["+1", "0", "−1"], "site": "2 of 6", "place_angstrom": [4.14, 4.08, 7.22], "bonds_of_the_Ga_that_was_there_in_r2scan": "O at 1.81, O at 1.82, O at 1.83, O at 1.83 Å", "the_host_cells_atoms_by_number_of_bonds_in_r2scan": {"Ga": {"4": 19, "5": 19, "6": 4}, "O": {"2": 2, "3": 53, "4": 8}}, "structure_before_relaxing_made_from_the_r2scan_host": {"lattice_angstrom": [[10.772, 0.074, 0.26], [0.074, 10.744, 0.221], [0.26, 0.223, 10.659]], "positions_angstrom": {"Ga1": [8.66, 9.15, 8.93], "Ga2": [5.09, 0.14, 0.2], "Ga3": [2.61, 4.61, 4.23], "Ga4": [6.27, 3.37, 10.54], "Ga5": [1.39, 2.46, 10.1], "Ga6": [2.58, 6.67, 6.36], "Ga7": [7.23, 2.0, 4.93], "Ga8": [5.84, 1.56, 8.2], "Ga9": [10.03, 5.46, 1.34], "Ga10": [8.7, 2.37, 1.81], "Ga11": [0.92, 3.1, 2.36], "Ga12": [4.63, 1.23, 5.63], "Ga13": [4.9, 5.85, 9.79], "Ga14": [5.24, 5.26, 2.27], "Ga15": [0.95, 8.96, 5.02], "Ga16": [7.4, 4.46, 7.57], "Ga17": [3.65, 9.39, 5.98], "Ga18": [5.76, 6.94, 7.0], "Ga19": [5.61, 9.08, 8.8], "Ga20": [10.11, 10.98, 7.26], "Ga21": [9.74, 5.95, 9.29], "Ga22": [10.93, 10.79, 10.36], "Ga23": [0.41, 8.39, 1.91], "Ga24": [4.31, 2.28, 2.69], "Ga25": [1.49, 1.57, 4.85], "Ga26": [3.27, 7.55, 3.47], "Ga27": [2.95, 7.79, 0.25], "Ga28": [2.09, 5.26, 9.38], "Ga29": [6.81, 7.63, 3.38], "Ga30": [5.12, 10.07, 3.13], "Ga31": [7.16, 9.95, 5.97], "Ga32": [2.99, 10.2, 9.19], "Ga33": [10.86, 6.23, 4.3], "Ga34": [8.72, 1.88, 9.46], "Ga35": [8.7, 7.21, 5.88], "Ga36": [10.79, 3.38, 7.6], "Ga37": [7.86, 4.56, 4.27], "Ga38": [0.92, 8.17, 8.23], "Ga39": [8.25, 9.91, 1.34], "Ga40": [9.87, 0.3, 3.76], "Ga41": [7.17, 7.0, 0.48], "O42": [4.91, 7.31, 8.68], "O43": [9.12, 5.75, 4.71], "O44": [6.49, 4.9, 9.56], "O45": [9.9, 7.72, 8.8], "O46": [0.0, 9.32, 3.41], "O47": [5.4, 2.18, 4.23], "O48": [10.19, 9.26, 0.9], "O49": [7.25, 8.33, 9.73], "O50": [1.88, 8.6, 6.65], "O51": [7.67, 6.41, 7.15], "O52": [7.63, 8.35, 4.84], "O53": [10.49, 6.78, 2.52], "O54": [9.76, 1.83, 7.86], "O55": [1.87, 6.68, 4.57], "O56": [4.22, 7.48, 5.95], "O57": [7.63, 2.39, 0.34], "O58": [6.4, 0.94, 6.41], "O59": [3.78, 5.7, 3.22], "O60": [2.92, 0.62, 5.48], "O61": [0.81, 2.96, 5.79], "O62": [2.79, 2.83, 3.59], "O63": [4.08, 10.0, 7.77], "O64": [4.41, 2.29, 7.21], "O65": [3.24, 6.23, 10.67], "O66": [2.99, 4.82, 6.01], "O67": [8.68, 9.83, 7.24], "O68": [0.93, 4.59, 3.46], "O69": [6.25, 10.74, 9.34], "O70": [5.49, 6.38, 0.83], "O71": [2.75, 9.14, 4.31], "O72": [7.65, 3.6, 5.84], "O73": [6.44, 10.37, 1.71], "O74": [6.34, 8.75, 7.12], "O75": [7.81, 8.09, 1.88], "O76": [0.24, 10.02, 8.37], "O77": [5.3, 10.18, 4.97], "O78": [8.8, 10.69, 10.13], "O79": [8.27, 0.46, 4.75], "O80": [1.9, 0.68, 9.81], "O81": [10.39, 1.86, 10.51], "O82": [0.31, 10.75, 5.48], "O83": [5.05, 8.21, 3.03], "O84": [5.1, 2.04, 10.06], "O85": [1.62, 6.39, 7.92], "O86": [5.66, 5.04, 6.9], "O87": [9.98, 3.72, 1.88], "O88": [4.32, 9.54, 10.5], "O89": [10.46, 7.62, 5.7], "O90": [0.43, 1.56, 3.26], "O91": [6.69, 5.75, 3.37], "O92": [9.4, 4.57, 8.15], "O93": [3.77, 4.57, 8.93], "O94": [4.09, 0.6, 1.95], "O95": [7.28, 2.7, 8.48], "O96": [0.46, 5.71, 10.17], "O97": [2.0, 8.68, 9.66], "O98": [8.96, 0.56, 2.13], "O99": [8.76, 5.98, 10.94], "O100": [7.85, 2.97, 3.35], "O101": [5.19, 3.55, 1.62], "O102": [2.24, 8.05, 1.91], "O103": [1.3, 3.58, 8.66], "O104": [1.89, 3.05, 0.83], "Gd105": [4.14, 4.08, 7.22]}}, "gap_in_hse06_ev": 3.72, "gap_in_r2scan_ev": 2.51, "levels": [{"charges": "+1/0", "above_valence_edge_in_hse06_ev": 1.28, "below_conduction_edge_in_hse06_ev": 2.44, "above_valence_edge_in_r2scan_ev": 0.47, "notes_on_hse06": ["Here the spin changes on the atoms beside the Gd, and hardly on the Gd itself."]}, {"charges": "0/−1", "above_valence_edge_in_hse06_ev": null, "below_conduction_edge_in_hse06_ev": null, "notes_on_hse06": ["Here there is no value, as a carrier is spread over the cell at charge −1."]}], "vertical_levels": [{"from_charge": "+1", "to_charge": "0", "above_valence_edge_in_hse06_ev": 2.91, "below_conduction_edge_in_hse06_ev": 0.81}, {"from_charge": "0", "to_charge": "+1", "above_valence_edge_in_hse06_ev": -0.19, "below_conduction_edge_in_hse06_ev": 3.9, "notes_on_hse06": ["Here it lies within the valence band."]}], "states_in_hse06": [{"charge": "+1", "unpaired_electrons": 8, "carriers": "on or beside the defect", "lowest_of_the_charges_tried_at_fermi_levels": "below 1.28 eV", "formation_energy_in_r2scan_ev": -3.21, "correction_included_in_hse06_ev": 0.39, "bonds_of_the_added_Gd": "O at 2.09, O at 2.13, O at 2.17, O at 2.32, O at 2.48, O at 2.56 Å", "atoms_with_most_spin": [{"atom": "Gd105", "spin": 6.97}, {"atom": "O86", "spin": 0.9, "from_the_added_atom_angstrom": 2.6, "bonds": "Ga at 2.07, Ga at 2.09, Gd at 2.56 Å"}], "unpaired_electrons_tried_in_either_method": [8], "starts": {"HSE06": 4, "r²SCAN": 11}, "largest_force_ev_per_angstrom": 0.027, "relaxed_positions_of_atoms_that_moved_over_0.15_angstrom": {"Ga3": [2.63, 4.68, 4.04], "Ga27": [2.91, 7.97, 0.26], "Ga28": [2.15, 5.45, 9.59], "O51": [7.46, 6.26, 6.94], "O55": [1.76, 6.9, 4.47], "O59": [3.69, 5.82, 3.04], "O61": [1.16, 2.85, 6.1], "O64": [4.43, 1.95, 7.29], "O65": [3.28, 6.43, 10.75], "O66": [3.05, 5.0, 5.74], "O72": [7.43, 3.64, 5.86], "O76": [0.06, 9.92, 8.38], "O80": [1.88, 0.75, 9.64], "O86": [5.36, 4.9, 7.19], "O93": [3.71, 4.55, 9.23], "O102": [2.17, 8.21, 1.89], "Gd105": [3.16, 3.61, 7.35]}}, {"charge": "0", "unpaired_electrons": 7, "carriers": "on or beside the defect", "lowest_of_the_charges_tried_at_fermi_levels": "above 1.28 eV", "formation_energy_in_r2scan_ev": -2.74, "bonds_of_the_added_Gd": "O at 2.11, O at 2.14, O at 2.17, O at 2.31, O at 2.38, O at 2.69 Å", "atoms_with_most_spin": [{"atom": "Gd105", "spin": 6.98}], "other_minima": [{"uncorrected_energy_over_this_in_hse06_ev": 0.06, "unpaired_electrons": 7}], "unpaired_electrons_tried_in_either_method": [7], "starts": {"HSE06": 2, "r²SCAN": 11}, "largest_force_ev_per_angstrom": 0.047, "relaxed_positions_of_atoms_that_moved_over_0.15_angstrom": {"Ga1": [8.83, 9.15, 8.94], "Ga3": [2.6, 4.66, 4.03], "Ga16": [7.06, 4.43, 7.57], "Ga18": [5.61, 6.84, 6.97], "Ga19": [5.73, 9.01, 8.71], "Ga27": [2.92, 7.98, 0.26], "Ga28": [2.17, 5.43, 9.62], "O51": [7.5, 6.25, 7.03], "O55": [1.71, 6.97, 4.43], "O59": [3.69, 5.81, 3.08], "O61": [1.2, 2.83, 6.08], "O64": [4.43, 1.93, 7.31], "O65": [3.29, 6.44, 10.77], "O66": [2.81, 5.03, 5.75], "O72": [7.46, 3.61, 5.85], "O74": [6.34, 8.64, 7.02], "O76": [0.04, 9.93, 8.38], "O80": [1.88, 0.75, 9.62], "O85": [1.79, 6.4, 8.0], "O86": [5.31, 4.97, 7.06], "O93": [3.74, 4.51, 9.37], "O102": [2.16, 8.21, 1.89], "Gd105": [3.37, 3.75, 7.37]}}, {"charge": "−1", "unpaired_electrons": 8, "carriers": "some spread over the cell", "bonds_of_the_added_Gd": "O at 2.11, O at 2.14, O at 2.17, O at 2.31, O at 2.38, O at 2.66 Å", "atoms_with_most_spin": [{"atom": "Gd105", "spin": 6.98}], "other_minima": [{"uncorrected_energy_over_this_in_hse06_ev": 0.07, "unpaired_electrons": 8}], "unpaired_electrons_tried_in_either_method": [8], "starts": {"HSE06": 3, "r²SCAN": 12}, "largest_force_ev_per_angstrom": 0.03, "relaxed_positions_of_atoms_that_moved_over_0.15_angstrom": {"Ga3": [2.61, 4.65, 4.03], "Ga16": [7.06, 4.42, 7.57], "Ga18": [5.61, 6.84, 6.96], "Ga27": [2.92, 7.97, 0.26], "Ga28": [2.16, 5.43, 9.61], "O51": [7.49, 6.25, 7.03], "O55": [1.71, 6.98, 4.43], "O59": [3.68, 5.81, 3.08], "O61": [1.22, 2.82, 6.09], "O64": [4.43, 1.92, 7.31], "O65": [3.28, 6.43, 10.77], "O66": [2.8, 5.03, 5.75], "O72": [7.46, 3.6, 5.85], "O76": [0.08, 9.95, 8.37], "O80": [1.9, 0.75, 9.66], "O85": [1.78, 6.4, 7.99], "O86": [5.31, 4.97, 7.04], "O93": [3.73, 4.51, 9.36], "O102": [2.16, 8.22, 1.88], "Gd105": [3.37, 3.74, 7.36]}}]}